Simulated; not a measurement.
{"step": "SiI* + H* → HI* + Si*", "face": "CsCl-type RuSi(110)", "about": "Part of a network of reactions for the thermal atomic layer deposition of RuSi on itself. The slab was cut from the crystal at rev-vdW-DF2's lattice (a = 2.931 Å), and is 6.3 Å thick, with its lowest 50% of atoms held and Ru and Si outermost. In rev-vdW-DF2 it had the lowest surface energy of 8 endings of 5 low-index faces that aren't polar, each in its smallest cell, at chemical potentials midway between those of the film's equilibria with its two neighbouring solids. In rev-vdW-DF2's tests of this slab with Cl, CO and an adatom, a finer k-mesh than the energies' moved an energy of adsorption by up to 0.03 eV (1.5%), a wider cell (where the site was the same) by 0.02 eV (1.1%), and more held layers by 0.04 eV (2.2%), where the percentages are of those energies' mean size. The film is taken to be this form of the crystal, though it may grow in another, or be amorphous.", "method": "Plane-wave PAW DFT in our DFT code. rev-vdW-DF2 made the structures and vibrations, from starts that learned potentials proposed, and r²SCAN+rVV10, optB88-vdW and RPBE are single points on those structures. optB88-vdW is close kin to rev-vdW-DF2, so their agreement shows little, and RPBE has no dispersion, so it binds large fragments too weakly. A star marks what is adsorbed. Each fragment is alone in its cell on a clean face, where a film that grows is crowded and rough. Energies are electronic, with no zero-point energy unless they say so. The slab is Ru32Si32, with its lowest 32 atoms held, in a cell of 0.97 nm² by 22.5 Å, with a dipole correction. Its k-mesh is 2×2 shifted for structures and 3×3 for energies, which are extrapolated from a Gaussian smearing of 0.2 eV. Each energy had a search for lower electronic states. rev-vdW-DF2's also tested for a magnet, and the other methods have spin only where it found one. Wavenumbers are with the slab held still, so by the reduced mass the stretch of a bond to one of its atoms is too low, by up to about half where that atom is much the lighter. Reactants and products are each at their lowest found, and apart, from runs that aren't among those timed here. Atoms count as bonded within 1.22 times the sum of their covalent radii plus 0.1 Å, and hollows of different stacking aren't told apart.", "search": "The learned potential PET-MAD began 36 scans and 80 guesses with the bonds half made, and refined the lowest. Another learned potential climbed from 32 copies of the lowest tops. DFT tried 2 of the lowest paths, and a lower one may exist. Moves between sites and conformers are taken to be faster than the step. One calculator jumped between all these structures, which is the likely cause of any warning on its trajectory's energy.", "known_errors": ["Against 15 barriers of small molecules on Ru, Rh, Ir and NiAl, derived from measurements (three are those of functionals that match molecular beams, one of them RPBE), the mean absolute error was 0.41 eV (46% of the mean size) in rev-vdW-DF2, 0.50 (55%) in r²SCAN+rVV10, 0.35 (39%) in optB88-vdW and 0.16 (18%) in RPBE. On average rev-vdW-DF2 put the 7 from the gas 0.56 eV (77%) too low, the 5 splittings on the surface 0.29 eV (31%) too low and the 3 recombinations 0.28 eV (22%) too high. In rev-vdW-DF2, 29 differences between them of over 0.2 eV (0.87 on average) were 58% off, and 86% had the right sign. So rev-vdW-DF2 missed our pass mark (0.2 eV and 25%, with differences under 50% off and 85% right in sign). RPBE met it. Trends between faces are barely tested. No measured case had a halogen, a precursor or a large ligand, or was on Mo or a silicide.", "A random 162 steps were searched again on PET-MAD alone, about three times as hard and from another seed. In rev-vdW-DF2 its top was over 0.1 eV lower (about 14% of a typical barrier) in 24, and that much higher in 11. Only 10 of the lower ones were converged saddles that lead to the products, and those were at most 0.5 eV lower.", "As a test of the program alone, VASP made r²SCAN+rVV10 single points on the same structures for 1099 steps of smaller fragments without spin. Its barriers differed from our DFT code's by a mean 0.004 eV (0.6% of their mean size), and by at most 0.03."], "outcome": "The top is a saddle that was converged on DFT's forces, with a negative curvature along its mode. DFT relaxations from its two sides gave the structures before and after it. Those could stop at 0.05 eV/Å, so either may be a shelf and no true minimum. The Si–I distance is already 3.15 Å in the minimum before this saddle, which is past what counts as a bond. DFT also followed that first stretch, and its top lies 0.90 eV lower in rev-vdW-DF2, though that is no converged saddle.", "top_above_the_reactants_eV": {"rev-vdW-DF2": 1.44, "r²SCAN+rVV10": 1.51, "optB88-vdW": 1.45, "RPBE": 1.65, "range": "0.21 eV, 14% of their mean size (0.07 eV without RPBE)"}, "reaction_energy_eV": {"rev-vdW-DF2": 1.18, "r²SCAN+rVV10": 1.33, "optB88-vdW": 1.19, "RPBE": 1.43, "range": "0.25 eV, 19% of their mean size (0.15 eV without RPBE)", "signs": "agree"}, "rates": {"about": "By transition-state theory, at kT/h over the highest in free energy of the top and the two sides, with no tunnelling, diffusion or count of equivalent paths. Where two fragments meet, a constant is per site, and is to be multiplied by both coverages. The adsorbate's atoms vibrate harmonically on a rigid slab, with imaginary modes and those under 50 cm⁻¹ raised to that, which understates the entropy of what is loosely bound.", "°C": [200, 300, 400], "forward": {"rev-vdW-DF2_zero_point_change_to_the_top_eV": -0.04, "rev-vdW-DF2_prefactor_over_the_top_at_300_°C_per_s": "8.0e+12", "log10_rate_constant_per_s": {"rev-vdW-DF2": [-2.0, 0.6, 2.5], "r²SCAN+rVV10": [-2.8, 0.0, 2.0], "optB88-vdW": [-2.2, 0.5, 2.4], "RPBE": [-4.3, -1.3, 0.9], "range": [2.3, 1.9, 1.6], "range_without_RPBE": [0.8, 0.6, 0.5]}}, "backward": {"rev-vdW-DF2_zero_point_change_to_the_top_eV": -0.03, "rev-vdW-DF2_prefactor_over_the_top_at_300_°C_per_s": "1.8e+12", "log10_rate_constant_per_s": {"rev-vdW-DF2": [9.8, 10.3, 10.6], "r²SCAN+rVV10": [10.7, 11.0, 11.2], "optB88-vdW": [9.8, 10.2, 10.5], "RPBE": [10.2, 10.6, 10.8], "range": [0.9, 0.8, 0.7], "range_without_RPBE": [0.9, 0.8, 0.7]}}}, "in_rev-vdW-DF2": {"apart": {"SiI*": "Si to 2 Ru and 2 Si", "H*": "H to 1 Ru", "HI*": "I to 1 Ru", "Si*": "Si to 2 Ru and 2 Si"}, "along_the_path": {"before": {"eV_against_the_top_on_the_structures_mesh": -0.9, "parting_Si1–I2_Å": 3.15, "forming_I2–H3_Å": 3.52, "bonded": "Si to 2 Ru and 2 Si; I to 1 Ru; H to 1 Ru"}, "top": {"eV_against_the_top_on_the_structures_mesh": 0.0, "parting_Si1–I2_Å": 4.07, "forming_I2–H3_Å": 1.67, "bonded": "Si to 2 Ru and 2 Si; I to 1 Ru"}, "after": {"eV_against_the_top_on_the_structures_mesh": -0.03, "parting_Si1–I2_Å": 3.75, "forming_I2–H3_Å": 1.65, "bonded": "Si to 2 Ru and 2 Si; I to 1 Ru"}}, "at_the_top": {"bonds_to_the_slab_Å": {"Si1–Si(s)": [2.4, 2.42], "Si1–Ru(s)": [2.66, 2.7], "I2–Ru(s)": [2.82]}, "own_bonds_Å": {"I2–H3": 1.67}, "bader_charge_e": 0.22, "bader_charges_e": {"Si1": 0.12, "I2": 0.14, "H3": -0.04}, "work_function_eV": {"clean": 5.14, "with_it": 4.65}, "d_band_centre_of_the_bonded_atoms_when_clean_eV": -1.33, "largest_move_of_a_slab_atom_Å": 0.2, "wavenumbers_cm-1": "81i 37 78 98 161 223 234 273 1818", "structure_Å": "Si1 0.00 0.00 1.68; I2 -3.65 -1.46 2.74; H3 -4.67 -2.76 2.48; Si(s) 0.90 1.35 -0.08; Si(s) -0.96 -1.30 -0.11; Ru(s) -1.66 1.18 -0.08; Ru(s) 1.62 -1.14 -0.09; Ru(s) -3.46 -1.19 -0.06"}}, "run_times": ["a search for a fragment's poses with the learned potential PET-MAD (66 atoms): 87 s on 16 vCPUs (Intel Xeon).", "a search for a step's saddles with the learned potential PET-MAD (67 atoms): 1,559 s on 16 vCPUs (AMD EPYC).", "rev-vdW-DF2 search for a saddle and its ends in our DFT code, with the learned potential PET-MAD choosing the steps, 3 runs (67 atoms): 226 to 2,045 s each on 16 vCPUs (AMD EPYC, Intel Xeon).", "rev-vdW-DF2 relaxation of a slab in our DFT code (64 atoms): 22 s on 16 vCPUs (AMD EPYC).", "rev-vdW-DF2 single point on a slab in our DFT code, with a search for lower electronic states, 3 runs (64 to 67 atoms): 13 to 404 s each on 16 vCPUs (AMD EPYC, Intel Xeon).", "r²SCAN+rVV10 single point on a slab in our DFT code, with a search for lower electronic states, 2 runs (64 to 67 atoms): 57 to 283 s each on 16 vCPUs (AMD EPYC, Intel Xeon).", "optB88-vdW single point on a slab in our DFT code, with a search for lower electronic states, 2 runs (64 to 67 atoms): 25 to 36 s each on 16 vCPUs (AMD EPYC).", "RPBE single point on a slab in our DFT code, with a search for lower electronic states, 2 runs (64 to 67 atoms): 15 to 53 s each on 16 vCPUs (AMD EPYC, Intel Xeon).", "searches for saddles and their ends with a learned potential, and not DFT (67 atoms): 8 s on one shared H100.", "rev-vdW-DF2 force constants of an adsorbate by finite differences in our DFT code (67 atoms): 160 s on 16 vCPUs (AMD EPYC)."]}